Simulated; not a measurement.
{"formula": "BaCaAg2As2", "space_group": "P-3m1", "property": "effective masses", "method": {"name": "r²SCAN+rVV10 without spin–orbit coupling or phonons, as the bare bands' conductivity masses, averaged over each edge's carriers at 300 K", "program": "The DFT code and BoltzTraP2 26.3.1"}, "notes": ["A carrier's mass is the harmonic mean over directions.", "The distance to the next band is the least at one k-point, among the states within 0.1 eV of the edge.", "Spin–orbit coupling splits a degenerate valence top, and can make the holes' density-of-states mass lighter."], "caution": "Some of these results are doubtful; see the notes after them.", "values": {"electron_mass_mₑ": 0.34, "electron_masses_by_direction_mₑ": {"in the ab plane": 0.25, "along c": 1.4}, "electron_density_of_states_mass_mₑ": 0.42, "effective_density_of_conduction_states_at_300_K_per_cm3": 6.9e+18, "conduction_bottom_at": "Γ", "distance_to_the_next_conduction_band_eV": 0.41, "hole_mass_mₑ": 0.17, "hole_masses_by_direction_mₑ": {"in the ab plane": 0.12, "along c": 0.71}, "hole_density_of_states_mass_mₑ": 0.33, "effective_density_of_valence_states_at_300_K_per_cm3": 4.8e+18, "valence_top_at": "Γ", "distance_to_the_next_valence_band_eV": 0.0}, "structure": {"cell": {"a": 4.533, "c": 8.227}, "sites": [["Ba", "1a", 0, 0, 0], ["Ca", "1b", 0, 0, 0.5], ["Ag", "2d", "1/3", "2/3", 0.2897], ["As", "2d", "1/3", "2/3", 0.7307]], "relaxed_in": "r²SCAN+rVV10", "starting_structure": "a calculated one from the Alexandria database"}, "ground_state": {"method": "r²SCAN+rVV10", "program": "dft", "energy_above_hull_meV_per_atom": 18, "magnetic_order": "none"}, "notes_on_the_results": {"notes": ["Two bands meet at the valence top.", "The gap of these bands, 0.31 eV, is well under HSE06's with spin–orbit coupling, 0.53, so a light band's mass is probably too light.", "The remaining notes are on the crystal's structure and ground state.", "In r²SCAN+rVV10, a gap as narrow as this crystal's is often half the real one, or less."], "on_the_method": {"known_error": "These bands' gap is far from HSE06's, which our tests don't cover, and a light band's mass can then be off by a factor of two or more."}}, "run_times": {"this_property": ["r²SCAN+rVV10 single point with band energies (6 atoms, 196 k-points, bands at 50 k-points): 12 s on 4 vCPUs (AMD EPYC).", "r²SCAN+rVV10 single point with band energies, 5 runs (6 atoms, 196 k-points): from 10 s (bands at 248 k-points) to 18 s (bands at 320 k-points) on 16 vCPUs (AMD EPYC), summing to 63 s.", "BoltzTraP2, band interpolation and Boltzmann transport (6 atoms, 4 bands, 699 irreducible k-points): 51 s on 4 vCPUs (AMD EPYC).", "Together these used 21 vCPU-minutes."]}}